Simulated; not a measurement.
{"formula": "Cu2HgSnTe2S2", "space_group": "Fmm2", "property": "plasma frequency and Fermi velocity", "method": {"name": "r²SCAN+rVV10", "program": "The DFT code and BoltzTraP2 26.3.1", "known_error": "In our tests on 28 metals, its plasma frequencies missed the measured ones by 13% in the median and were mostly too high, most of all in the magnets Fe and FeSn, at 1.7 and 2.6 times the measured."}, "notes": ["BoltzTraP2 interpolated the bands from 503 irreducible k-points. The sums over the Fermi surface are at 300 K, without spin–orbit coupling. The plasma frequency is Drude's, unscreened. All electrons are taken to have one mean free path λ, which isn't calculated. Correlations that make electrons heavier are left out.", "The remaining notes are on the crystal's structure and ground state.", "r²SCAN+rVV10 puts Cu's and Ag's filled d levels too high, so such a compound's gap is typically 0.6 to 1.1 eV too narrow, and can close."], "caution": "Some of these results are doubtful; see the notes after them.", "structure": {"cell": {"a": 8.352, "b": 8.325, "c": 11.6}, "sites": [["Cu", "8b", 0.25, 0.25, 0], ["Hg", "4a", 0, 0, 0.2145], ["Sn", "4a", 0, 0, 0.7156], ["Te", "8d", 0.2477, 0, 0.8709], ["S", "8c", 0, 0.2385, 0.5868]], "relaxed_in": "r²SCAN+rVV10", "starting_structure": "a calculated one from the Open Quantum Materials Database"}, "values": {"plasma_frequency_eV": 0.59, "rms_fermi_velocity_1e5_m_per_s": 3.0, "resistivity_times_mean_free_path_1e-16_ohm_m2": 488, "lowest_plasma_frequency_eV": 0.49, "highest_plasma_frequency_eV": 0.67, "resistivity_times_mean_free_path_along_best_axis_1e-16_ohm_m2": 343, "resistivity_times_mean_free_path_along_worst_axis_1e-16_ohm_m2": 627}, "ground_state": {"method": "r²SCAN+rVV10", "program": "dft", "energy_above_hull_meV_per_atom": 78, "magnetic_order": "none"}, "notes_on_the_results": {"notes": ["The plasma frequency is 0.67 eV along b, 0.59 along a and 0.49 along c, with a root mean square of 0.59. On their own k-mesh, these sums have 0.037 states per eV and atom at the Fermi level.", "The resistivity times λ is 343 × 10⁻¹⁶ Ω m² along b, 612 along a and 627 along c, with a harmonic mean of 488.", "In this method it has few carriers, whose number rests on a slight overlap of the bands, so these figures are only rough."]}, "run_times": {"this_property": ["r²SCAN+rVV10 single point with band energies, 5 runs (8 atoms, 245 k-points): from 15 s (bands at 183 k-points) to 39 s (bands at 503 k-points) on 16 vCPUs, summing to 2.2 min.", "BoltzTraP2, band interpolation and Boltzmann transport, 3 runs (8 atoms, 4 bands): from 2 s (79 irreducible k-points) to 3 s (503 irreducible k-points) on 4 vCPUs (Intel Xeon), summing to 7 s.", "Together these used 36 vCPU-minutes."]}}